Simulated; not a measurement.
{"formula": "PuO2(NO3)", "space_group": "Imm2", "property": "electric field gradients and quadrupole couplings", "method": {"name": "r²SCAN+rVV10", "program": "dft", "known_error": "In our tests on 74 crystals, none a known magnet or with a U, 83 quadrupole couplings lay typically 10% from the measured ones, but small ones can be far off, and in four salts with nearly degenerate d orbitals Fe's Mössbauer splittings were mostly 1.6 to 3 times too large."}, "notes": ["The gradients are for atoms at rest. Vzz is the tensor's principal value of largest size. A coupling is the size of eQVzz/h, for the isotope's tabulated quadrupole moment Q (Stone, IAEA, INDC(NDS)-0833, 2021). A site's number counts its element's sites in the structure's order.", "Spin–orbit coupling is left out, which can move the gradients at and beside Pu. In our tests it moved some heavy elements' by next to nothing, and Bi's in Bi₂Se₃ by over half.", "The gradients are those of the magnetic state, whose order, uneven filling of the orbitals or slight distortion can give a site a gradient or an asymmetry that the structure's symmetry forbids. Where it makes a site's atoms differ, the largest is given. An NQR line leaves out the hyperfine field of that order, which would split it.", "The remaining notes are on the crystal's structure and ground state.", "A partly filled 5f shell has several states in r²SCAN, and a calculation can end in one that is up to 0.1 eV per atom above the lowest, with another gap and another ranking of the magnetic orders.", "r²SCAN puts the filled 5f levels of plutonium too high and the empty ones too low, so the real gap may be much wider than r²SCAN's, as it was by 1.5 to 2 eV in our tests of three dioxides.", "With spin–orbit coupling a gap in r²SCAN+rVV10 is usually too narrow, so it needn't be nearer the real one than the gap without.", "r²SCAN+rVV10 can choose the wrong magnetic order, or give one to a crystal that really has none."], "caution": "The crystal's structure or ground state is in some doubt; see the notes after the results.", "structure": {"cell": {"a": 4.985, "b": 8.842, "c": 4.453}, "sites": [["Pu", "2a", 0, 0, 0], ["N", "2b", 0, 0.5, 0.123], ["O", "2b", 0, 0.5, 0.4068], ["O", "4c", 0.279, 0, 0.4946], ["O", "4d", 0, 0.1988, 0.9979]], "relaxed_in": "r²SCAN+rVV10", "starting_structure": "a calculated one from the Alexandria database"}, "values": {"sites": {"Pu": {"Vzz_1e21_V_per_m2": null}, "N": {"Vzz_1e21_V_per_m2": -1.7, "asymmetry": 0.24, "Vzz_axis": "along b", "isotope": "14N", "quadrupole_coupling_size_MHz": 0.842, "highest_NQR_line_MHz": 0.682}, "O1": {"Vzz_1e21_V_per_m2": 21.0, "asymmetry": 0.48, "isotope": "17O", "quadrupole_coupling_size_MHz": 13.0, "highest_NQR_line_MHz": 3.75}, "O2": {"Vzz_1e21_V_per_m2": 21.1, "asymmetry": 0.61, "isotope": "17O", "quadrupole_coupling_size_MHz": 13.1, "highest_NQR_line_MHz": 3.69}, "O3": {"Vzz_1e21_V_per_m2": 2.07, "asymmetry": 0.16, "isotope": "17O", "quadrupole_coupling_size_MHz": 1.28, "highest_NQR_line_MHz": 0.383}}}, "ground_state": {"method": "r²SCAN+rVV10", "program": "dft", "energy_above_hull_meV_per_atom": 0, "magnetic_order": "antiferromagnetic"}, "notes_on_the_results": {"notes": ["In 10²¹ V/m², Vzz comes out as +83.4 (asymmetry 0.46) at Pu. That isn't given as a value, since the f shell may be partly filled, and this calculation can't be relied on for which of its orbitals are filled.", "By Löwdin's projections, N's p orbital along the axis of Vzz holds 1.15 electrons, and the two across it 0.98 each on average. These counts move charge from anions to cations, so they compare only between sites with like neighbours, and to about 0.03 electron. In our tests an imbalance of under 0.2 electron followed the gradient poorly.", "The remaining notes are on the crystal's structure and ground state.", "The ground state's moments on plutonium are the spins alone, without the orbital moments that spin–orbit coupling brings. The real moments on plutonium, and their order, may be quite different, or they may vanish."]}, "run_times": {"this_property": ["r²SCAN+rVV10 single point with electric field gradients (14 atoms, 240 k-points, spin-polarised): 82 s on 16 vCPUs (Intel Xeon).", "r²SCAN+rVV10 single point (14 atoms, 240 k-points, spin-polarised): 76 s on 16 vCPUs (Intel Xeon).", "Together these used 42 vCPU-minutes."]}}